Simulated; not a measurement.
{"conductor": "Pt2Si (space group I4/mmm)", "space_group": "I4/mmm (139)", "shape": "a free-standing wire along [100]", "atoms_in_the_bare_cut's_repeat": "Pt8Si4", "nominal_diameter_nm_at_r²SCAN's_lattice": 0.77, "series": ["The wires of Pt2Si (space group I4/mmm) along [100]", "Conductors' bare wires of about 0.8 nm in diameter"], "about": "The ballistic conductance counts the channels that are open along the current, with the atoms at rest. It's the most that this perfect periodic structure could pass, with ideal contacts, and isn't a resistivity: a real line conducts far less once it's longer than a mean free path, and roughness can scatter its surface's states most.", "method": "Plane-wave PAW DFT in VASP, in r²SCAN, PBEsol, RPBE and PBEsol+SOC, at 450 eV, with the datasets Si and Pt, about 11 Å of vacuum and no dipole correction. The structure is r²SCAN's, and in PBEsol and RPBE it's scaled evenly to that method's own bulk volume, without being relaxed again. PBEsol+SOC adds spin–orbit coupling to PBEsol's converged potential, without further self-consistency. The self-consistent run, which gives the work function, has a Gaussian smearing of 0.06 eV, and k-points that span 60 Å or more. In its fixed potential we took the bands and their slopes at 64 k-points in r²SCAN, on a mesh that is 4 times as fine near the Fermi level. Our own script then continued each level linearly across its cell of that mesh, found the chemical potential at 300 K, and averaged the number of open channels over the electrons' energies. The bulk's values are calculated likewise, along the same direction. The nominal diameter and cross-section are those of a cylinder that holds the conductor's atoms at the bulk's mean volume for an atom. The excess energy is at 0 K, over as much of the bulk crystal as its atoms make. 1 fΩ m² is 10⁻¹⁵ Ω m², and one quantum is 77.5 µS.", "structure_found_by": "Of the round cuts of about this diameter through the crystal, we took the one that breaks the fewest bonds for its girth and keeps near the formula, by a count of bonds and not by DFT. It keeps r²SCAN's bulk lattice along its axis, in the shortest repeat. PBEsol relaxed all its atoms, both as cut and from a shaken start with no symmetry. The shaken one ended no lower, to within 5 meV, so r²SCAN then relaxed the other. Longer repeats and other packings weren't searched, so it needn't be the lowest form, and a real wire might reconstruct or break up. r²SCAN's relaxation has 0.1 eV of smearing, and k-points that span 80 Å or more. With those it also tried a start with parallel moments and one with mixed signs. No moment of 0.1 μB stayed that lowers the cell by 3 meV, so the final runs start with no spin. r²SCAN was also searched again with its final run's settings, from parallel and mixed moments, and the lowest settled state is taken if it's over 3 meV lower, in that method alone and with no further relaxation.", "tests": "Our sums gave free electrons' exact conductance within 1% in one, two and three dimensions, but they can miscount at a node or a small gap, usually upwards, unless the mesh there is very fine. Several metals' bulk conductances are within about 1% of those that a second code, our DFT code, gave by another method, and CoSi's and CuAl2's within 3%. A finer mesh moved most tested bulks' by at most about 1%. In six wires, of Cu, Ru, Mo, NiAl, CoSi and NbAs, a cutoff of 600 eV, 5 Å more vacuum or denser k-points in the self-consistent run moved r²SCAN's conductance by at most 1.3%, its excess energy by 0.2% and its work function by 0.09 eV (2%). Two other settings matter more. ", "lab_check": "The conductance hasn't been checked against measurements. The work functions missed our check, on 24 clean faces of ten elements, in films of 1.5 nm or more, against Derry, Kern and Worth's recommended values (as arXiv:1902.07811 quotes them). On average r²SCAN's were 0.28 eV (5.9%) off, PBEsol's 0.20 eV (4.2%) and RPBE's 0.41 eV (8.7%), mostly too low, where our mark was 5%. Their changes between faces were 38 to 43% off, against a mark of 35%, though about 89% had the right sign.", "doubts": ["Some of these results are doubtful; see the notes after them."], "results": {"r²SCAN": {"ballistic_conductance_along": {"[100]": {"in_quanta_of_2e2_over_h": 2.03, "per_area_of_the_cross_section_per_fOhm_m2": 0.334, "the_bulk's_per_fOhm_m2": 0.497, "over_the_bulk's": 0.673, "quanta_with_the_chemical_potential_shifted_by_eV": {"-0.2": 2.0, "-0.1": 1.53, "+0.1": 1.27, "+0.2": 1.02}, "conductivity_over_the_bulk's_if_all_states_had_one_lifetime": 0.112}}, "density_of_states_at_the_chemical_potential_per_eV_and_atom_of_the_conductor": 0.798, "the_bulk's_density_of_states": 0.236, "work_function_eV": 4.73, "excess_energy_eV_per_atom": 0.987, "excess_energy_per_nominal_surface_J_m2": 1.98}, "PBEsol": {"lengths_scaled_by": 0.9962, "ballistic_conductance_along": {"[100]": {"in_quanta_of_2e2_over_h": 2.66, "per_area_of_the_cross_section_per_fOhm_m2": 0.441, "the_bulk's_per_fOhm_m2": 0.5, "over_the_bulk's": 0.882, "quanta_with_the_chemical_potential_shifted_by_eV": {"-0.2": 3.03, "-0.1": 1.62, "+0.1": 1.16, "+0.2": 1.01}, "conductivity_over_the_bulk's_if_all_states_had_one_lifetime": 0.168}}, "density_of_states_at_the_chemical_potential_per_eV_and_atom_of_the_conductor": 1.02, "the_bulk's_density_of_states": 0.248, "work_function_eV": 4.76, "excess_energy_eV_per_atom": 1.05, "excess_energy_per_nominal_surface_J_m2": 2.12}, "RPBE": {"lengths_scaled_by": 1.0118, "ballistic_conductance_along": {"[100]": {"in_quanta_of_2e2_over_h": 1.9, "per_area_of_the_cross_section_per_fOhm_m2": 0.306, "the_bulk's_per_fOhm_m2": 0.489, "over_the_bulk's": 0.625, "quanta_with_the_chemical_potential_shifted_by_eV": {"-0.2": 2.86, "-0.1": 1.37, "+0.1": 1.52, "+0.2": 1.14}, "conductivity_over_the_bulk's_if_all_states_had_one_lifetime": 0.136}}, "density_of_states_at_the_chemical_potential_per_eV_and_atom_of_the_conductor": 0.699, "the_bulk's_density_of_states": 0.258, "work_function_eV": 4.61, "excess_energy_eV_per_atom": 0.783, "excess_energy_per_nominal_surface_J_m2": 1.53}, "PBEsol+SOC": {"lengths_scaled_by": 0.9962, "ballistic_conductance_along": {"[100]": {"in_quanta_of_2e2_over_h": 2.34, "per_area_of_the_cross_section_per_fOhm_m2": 0.389, "the_bulk's_per_fOhm_m2": 0.48, "over_the_bulk's": 0.809, "quanta_with_the_chemical_potential_shifted_by_eV": {"-0.2": 2.51, "-0.1": 2.53, "+0.1": 1.14, "+0.2": 1.14}, "conductivity_over_the_bulk's_if_all_states_had_one_lifetime": 0.181}}, "density_of_states_at_the_chemical_potential_per_eV_and_atom_of_the_conductor": 0.926, "the_bulk's_density_of_states": 0.263}}, "agreement_on_the_conductance_per_area": {"[100]": {"range_across_methods_as_percent_of_their_mean": 37, "it_is": "below the bulk's in every method"}}, "inside_the_wire": {"about": "In r²SCAN. The shares of the conductance along [100] weigh each state by its projections on the atoms' spheres, which favour d orbitals.", "a_bond_joins_atoms_of_the_ideal_cut_within_A": 2.97, "percent_of_the_bulk's_bonds_lost": 29, "mean_change_in_a_bond's_length_percent": -2.3, "widest_distance_across_between_nuclei_A": 6.3, "percent_of_atoms_that_lost_a_bond": 75, "percent_of_the_conductance_on_those": 83}, "structure_in_r²SCAN": {"repeat_A": [[3.9467, 0.0, 0.0]], "currents'_directions": {"[100]": [1.0, 0.0, 0.0]}, "atoms_A": [["Si", 0.0, 3.174, 7.881], ["Pt", 1.973, 3.171, 6.352], ["Pt", 1.973, 3.171, 9.409], ["Pt", 0.0, 5.173, 9.338], ["Pt", 0.0, 5.173, 6.423], ["Pt", 0.0, 1.399, 9.311], ["Pt", 0.0, 1.399, 6.45], ["Si", 1.973, 5.202, 5.186], ["Si", 1.973, 5.202, 10.576], ["Si", 0.0, 7.314, 7.881], ["Pt", 1.973, 7.112, 6.54], ["Pt", 1.973, 7.112, 9.222]]}, "notes_on_the_results": {"doubts": ["In PBEsol and PBEsol+SOC the conductance changes by over half within 0.1 eV of the chemical potential, so a small error in the levels would move it much."]}, "run_times": ["r²SCAN relaxation of a bulk crystal, in VASP, 2 runs (3 atoms): 96 to 104 s each on 16 vCPUs (AMD EPYC, Intel Xeon).", "r²SCAN bands of a bulk crystal, in VASP (3 atoms): 668 s on 32 vCPUs (AMD EPYC).", "PBEsol relaxation of a bulk crystal, in VASP, 2 runs (3 atoms): 15 to 35 s each on 16 vCPUs (AMD EPYC).", "PBEsol bands of a bulk crystal, in VASP (3 atoms): 210 s on 32 vCPUs (AMD EPYC).", "RPBE relaxation of a bulk crystal, in VASP, 2 runs (3 atoms): 19 to 112 s each on 16 vCPUs (AMD EPYC, Intel Xeon).", "RPBE bands of a bulk crystal, in VASP (3 atoms): 232 s on 32 vCPUs (Intel Xeon).", "PBEsol bands with spin–orbit coupling of a bulk crystal, in VASP (3 atoms): 2,504 s on 32 vCPUs (AMD EPYC).", "PBEsol relaxation of a wire, in VASP, 2 runs (12 atoms): 95 to 124 s each on 32 vCPUs (AMD EPYC).", "r²SCAN relaxation of a wire, in VASP (12 atoms): 343 s on 32 vCPUs (Intel Xeon).", "r²SCAN single point of a wire, in VASP, 4 runs (12 atoms): 223 to 346 s each on 32 vCPUs (AMD EPYC, Intel Xeon).", "r²SCAN bands of a wire, in VASP (12 atoms): 460 s on 32 vCPUs (AMD EPYC).", "r²SCAN single point of a bulk crystal, in VASP (3 atoms): 187 s on 16 vCPUs (AMD EPYC).", "PBEsol bands of a wire, in VASP (12 atoms): 192 s on 32 vCPUs (AMD EPYC).", "PBEsol single point of a bulk crystal, in VASP (3 atoms): 32 s on 16 vCPUs (AMD EPYC).", "RPBE bands of a wire, in VASP (12 atoms): 236 s on 32 vCPUs (AMD EPYC).", "RPBE single point of a bulk crystal, in VASP (3 atoms): 66 s on 16 vCPUs (AMD EPYC).", "PBEsol bands with spin–orbit coupling of a wire, in VASP (12 atoms): 1,082 s on 32 vCPUs (AMD EPYC)."]}